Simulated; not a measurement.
{"formula": "VFeRhZn", "space_group": "F-43m", "property": "Bader charges", "method": {"name": "r²SCAN, with Bader's analysis of the density", "program": "our DFT code", "known_error": "In our tests on over 100 crystals, our DFT code's and VASP's mean charges of an element differed by 0.01 e in the median, and by about 0.3 e at most, in perchlorates, where our DFT code's match a calculation with all the electrons."}, "notes": ["A Bader charge is not an oxidation state: in a salt it's usually smaller, and in an alloy it also counts how the atoms share the space.", "Our own script averages the atoms' charges, and gives any maximum of the density on a bond between two like atoms of a non-metal or metalloid to those atoms.", "Electrons between the atoms, as in an electride, count as an atom's unless the density has a maximum there.", "The remaining notes are on the crystal's structure and ground state.", "r²SCAN puts the magnetic metals Cr, Fe and Co too low in energy beside many of their compounds, so one that has been made can seem unstable, most of all where that element is among its competing phases.", "r²SCAN can give a metal moments that are too large, or that the real one lacks, and can choose the wrong order."], "caution": "The crystal's structure or ground state is in some doubt; see the notes after the results.", "structure": {"cell": {"a": 5.893}, "sites": [["V", "4a", 0, 0, 0], ["Fe", "4c", 0.25, 0.25, 0.25], ["Rh", "4d", 0.75, 0.75, 0.75], ["Zn", "4b", 0.5, 0.5, 0.5]], "relaxed_in": "r²SCAN", "starting_structure": "a calculated one from the Open Quantum Materials Database"}, "values": {"mean_charges_e": {"V": 1.07, "Fe": -0.07, "Rh": -1.09, "Zn": 0.1}, "mean_basin_volumes_Å3": {"V": 9.8, "Fe": 12.4, "Rh": 17.5, "Zn": 11.4}}, "ground_state": {"method": "r²SCAN", "program": "our DFT code", "energy_above_hull_meV_per_atom": 116, "magnetic_order": "antiferromagnetic"}, "notes_on_the_results": {"notes": ["The remaining notes are on the crystal's structure and ground state.", "In its magnetic order, a distortion strains the crystal by up to 1.2%, which is averaged out in the structure that is given."]}, "run_times": {"this_property": ["Our DFT code, r²SCAN single point with Bader charges (16 atoms, 1,024 k-points, spin-polarised): 2.3 min on 16 vCPUs (AMD EPYC)."]}}